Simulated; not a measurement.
{"formula": "AlO(OH)", "space_group": "Pmn2_1", "property": "electric field gradients and quadrupole couplings", "method": {"name": "r²SCAN", "program": "dft", "known_error": "In our tests on 74 crystals, 83 quadrupole couplings of various elements lay typically 10% from the measured ones, and within 25% four times in five, though small ones can be far off."}, "notes": ["The gradients are for atoms at rest. Vzz is the tensor's principal value of largest size. A coupling is the size of eQVzz/h, for the isotope's tabulated quadrupole moment Q (Stone, IAEA, INDC(NDS)-0833, 2021). A site's number counts its element's sites in the structure's order.", "Our tests had no ²H. Where water or a CH₃, NH₃ or NH₄ group turns, a measured coupling is an average, and can be far smaller.", "The remaining notes are on the crystal's structure and ground state.", "The measured crystal that matches it was made under high pressure, and may be only metastable at normal pressure.", "A real form can lie above another if it is made at high pressure or temperature. DFT can also misrank two forms, as r²SCAN puts rutile above anatase, and hcp Co above bcc.", "The gap in r²SCAN is typically 20 to 30% too narrow, by our tests."], "caution": "Some of these results are doubtful; see the notes after them.", "structure": {"cell": {"a": 2.832, "b": 4.226, "c": 4.715}, "sites": [["Al", "2a", 0, 0.2235, 0], ["O", "2a", 0, 0.0008, 0.3413], ["O", "2a", 0, 0.5009, 0.6454], ["H", "2a", 0, 0.3068, 0.5176]], "relaxed_in": "r²SCAN", "starting_structure": "a measured one from the Crystallography Open Database"}, "values": {"sites": {"Al": {"Vzz_1e21_V_per_m2": 0.84, "asymmetry": 0.8, "Vzz_axis": "at 25° to its shortest bond (to O)", "isotope": "27Al", "quadrupole_coupling_size_MHz": 2.99, "highest_NQR_line_MHz": 0.818}, "O1": {"Vzz_1e21_V_per_m2": -3.05, "asymmetry": 0.62, "isotope": "17O", "quadrupole_coupling_size_MHz": 1.89, "highest_NQR_line_MHz": 0.532}, "O2": {"Vzz_1e21_V_per_m2": 6.15, "asymmetry": 0.36, "isotope": "17O", "quadrupole_coupling_size_MHz": 3.81, "highest_NQR_line_MHz": 1.12}, "H": {"Vzz_1e21_V_per_m2": 2.06, "asymmetry": 0.09, "isotope": "2H", "quadrupole_coupling_size_MHz": 0.143, "highest_NQR_line_MHz": 0.11}}}, "ground_state": {"method": "r²SCAN", "program": "dft", "energy_above_hull_meV_per_atom": 26, "magnetic_order": "none"}, "notes_on_the_results": {"notes": ["By Löwdin's projections, Al's p orbital along the axis of Vzz holds 0.41 electrons, and the two across it 0.41 each on average. These counts move charge from anions to cations, so they compare only between sites with like neighbours, and to about 0.03 electron. In our tests an imbalance of under 0.2 electron followed the gradient poorly.", "Where the asymmetry is near 1, Vzz's sign and axis say little.", "The remaining notes are on the crystal's structure and ground state.", "The crystal lies 26 meV per atom above another structure of this formula, a measured one (COD 9005758) in space group Pnma."]}, "run_times": {"this_property": ["r²SCAN single point with electric field gradients (8 atoms, 672 k-points): 8 s on 4 vCPUs (AMD EPYC).", "r²SCAN single point (8 atoms, 672 k-points): 9 s on 4 vCPUs (AMD EPYC).", "Together these used 68 vCPU-seconds."]}}